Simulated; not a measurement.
{"formula": "PdAl2", "space_group": "Fm-3m", "property": "pair of antisites", "of": {"defect": "Al and Pd on each other's sites", "charge": 0}, "method": {"name": "r²SCAN supercell, relaxed in a fixed cell", "program": "dft", "known_error": "It wasn't checked against measurement; in seven tests a larger cell changed it by up to 0.34 eV, and may change it by more where the two atoms aren't neighbours or leave their sites."}, "notes": ["Two nearby atoms of unlike elements, from among Al and Pd, were exchanged in a supercell of 48 atoms that repeats every 10.2 Å, and all atoms were relaxed in the fixed cell."], "structure": {"cell": {"a": 5.902}, "sites": [["Pd", "4a", 0, 0, 0], ["Al", "8c", 0.25, 0.25, 0.25]], "relaxed_in": "r²SCAN", "starting_structure": "a calculated one from the Materials Project"}, "values": {"energy_to_exchange_two_nearby_atoms_eV": 2.19}, "ground_state": {"method": "r²SCAN", "program": "dft", "energy_above_hull_meV_per_atom": 39, "magnetic_order": "none"}, "notes_on_the_results": {"notes": ["The pair is Al–Pd (2.56 Å), whose exchange takes 2.19 eV.", "The mean distance to the atoms that were nearest to each site goes from 2.56 to 2.64 Å with Pd on Al's site (3 Pd and 1 Al, which end at 2.41 to 2.72 Å) and from 2.56 to 2.60 Å with Al on Pd's site (1 Pd and 7 Al, which end at 2.41 to 2.63 Å).", "The final run's finer k-points raised the swap's energy by 0.23 eV, which is included. A learned potential (PET-OMat) gave DFT its first guess, and found no other low minimum by pushing the atoms around this pair, leaving aside any in which it goes back."]}, "run_times": {"this_property": ["The learned potential PET-OMat, relaxations of a supercell with an antisite pair (48 atoms, 1 defect position): 23 s on 16 vCPUs (AMD EPYC).", "r²SCAN relaxation in a fixed cell, 2 runs (48 atoms, 3×3×3 k-mesh, 4 steps): 20 s each on 16 vCPUs (AMD EPYC).", "r²SCAN single point, 3 runs (48 atoms): from 27 s (3×3×3 k-mesh, spin-polarised) to 53 s (6×6×6 k-mesh) on 16 vCPUs (AMD EPYC), summing to 1.9 min.", "r²SCAN single point, 2 runs (3 atoms): 5 s (432 k-points) and 6 s (3,456 k-points) on 4 vCPUs (AMD EPYC).", "Together these used 47 vCPU-minutes.", "Its runs, timed or not, include those on the perfect crystal."]}}